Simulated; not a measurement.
{"formula": "AgScW2O8", "space_group": "C2/c", "property": "spin–orbit splittings at the band edges", "method": {"name": "r²SCAN with spin–orbit coupling", "program": "dft", "known_error": "In our tests on 11 semiconductors with no atom heavier than tellurium, r²SCAN's split-off energies were typically 5% under the measured ones (in Carrier and Wei, arXiv:cond-mat/0403409), while its gaps are usually too narrow, and its spin splittings have had only one test against measurement (Sakano et al., arXiv:1205.3005)."}, "notes": ["The bands, and so the gap, were made self-consistent with spin–orbit coupling, with no atom moved.", "The crystal has an inversion, which with time reversal keeps every level twofold, so no band's spins are split.", "Coordinates of k are in the reciprocal axes of the conventional cell.", "The remaining notes are on the crystal's structure and ground state.", "r²SCAN puts Cu's and Ag's filled d levels too high, so such a compound's gap is typically 0.8 to 1.5 eV too narrow, and can close."], "structure": {"cell": {"a": 9.889, "b": 11.851, "c": 5.044, "beta": 90.28}, "sites": [["Ag", "4e", 0, 0.1498, 0.25], ["Sc", "4e", 0, 0.6675, 0.25], ["W", "8f", 0.246, 0.4111, 0.2594], ["O", "8f", 0.1197, 0.3279, 0.0941], ["O", "8f", 0.135, 0.1932, 0.638], ["O", "8f", 0.138, 0.4387, 0.5722], ["O", "8f", 0.1575, 0.0398, 0.0387]], "relaxed_in": "r²SCAN", "starting_structure": "a guess, made by putting other elements into another crystal's structure, and relaxing or resizing it with learned potentials"}, "values": {"r²SCAN_gap_without_the_coupling_eV": 2.23, "r²SCAN_gap_with_the_coupling_eV": 2.18, "valence_top_at": "near k = (0.71, 0, 0.49)", "conduction_bottom_at": "near k = (0.13, 1, −0.09)", "valence_spin_splitting_meV": 0, "valence_spin_splitting_coefficient_α_eV_Å": 0, "conduction_spin_splitting_meV": 0, "conduction_spin_splitting_coefficient_α_eV_Å": 0}, "ground_state": {"method": "r²SCAN", "program": "dft", "energy_above_hull_meV_per_atom": 0, "magnetic_order": "none"}, "notes_on_the_results": {"notes": ["Without the coupling, neither edge is a threefold level that lies clear of the other bands, so no split-off energy is given."]}, "run_times": {"this_property": ["r²SCAN+SOC single point with band energies (24 atoms, 30 k-points, with a search for the band edges over many further k-points): 28 s on 16 vCPUs (AMD EPYC)."]}}